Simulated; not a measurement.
{"formula": "Zr(HPO3)2", "space_group": "P-3", "property": "Seebeck coefficient against doping and temperature", "of": {"carriers": "holes"}, "method": {"name": "Boltzmann equation at a constant relaxation time, on r²SCAN's bands with spin–orbit coupling and without rVV10", "program": "The DFT code and BoltzTraP2 26.3.1", "known_error": "In our only tests with gaps over 1 eV in r²SCAN, on three oxides and TiCoSb, whose gaps reach 2.2 eV, it fell short of all 14 measured coefficients, typically by a third."}, "notes": ["BoltzTraP2 interpolated the bands from 90 k-points that symmetry leaves distinct, and misses further points near the edges by about 1 meV.", "Each mass is that of one parabolic band with as many holes and the same conductivity or Seebeck coefficient.", "While one sign of carrier conducts, the coefficient depends on how the relaxation time changes with energy, and not on its length. The second set of values has scattering in proportion to the density of states, which in doped crystals missed measurements by more, nearly always falling short, and sometimes had the wrong sign.", "Doping only moves the Fermi level in the static crystal's bands, which is crude at 10²¹ per cm³. Phonon drag and polarons are left out, and whether the crystal can be so doped or so heated isn't calculated.", "The remaining notes are on the crystal's structure and ground state.", "The gap in r²SCAN+rVV10 is typically 20 to 30% too narrow, by our tests."], "caution": "Some of these results are doubtful; see the notes after them.", "structure": {"cell": {"a": 5.433, "c": 5.295}, "sites": [["Zr", "1a", 0, 0, 0], ["H", "2d", "1/3", "2/3", 0.4294], ["P", "2d", "1/3", "2/3", 0.6927], ["O", "6g", 0.1452, 0.3597, 0.7771]], "relaxed_in": "r²SCAN+rVV10", "starting_structure": "a calculated one from the Materials Project"}, "values": {"net_doping_per_cm3": [1e+18, 1e+19, 1e+20, 1e+21], "seebeck_coefficient_microvolt_per_K": {"300 K": [669, 470, 274, 94], "600 K": [738, 540, 342, 149], "900 K": [777, 579, 381, 186]}, "seebeck_coefficient_with_scattering_by_density_of_states_microvolt_per_K": {"300 K": [639, 441, 246, 81], "600 K": [713, 515, 317, 127], "900 K": [748, 549, 351, 154]}, "seebeck_coefficient_by_axis_microvolt_per_K": {"a": {"300 K": [670, 472, 275, 96], "600 K": [740, 542, 344, 151], "900 K": [778, 579, 381, 186]}, "c": {"300 K": [640, 441, 240, 24], "600 K": [684, 485, 286, 93], "900 K": [757, 559, 363, 193]}}, "conductivity_over_relaxation_time_1e18_per_ohm_m_s": {"300 K": [0.01, 0.1, 0.99, 9.3], "600 K": [0.0092, 0.092, 0.92, 8.7], "900 K": [0.0082, 0.082, 0.81, 7.7]}, "conductivity_over_relaxation_time_by_axis_1e18_per_ohm_m_s": {"a": {"300 K": [0.014, 0.14, 1.4, 14], "600 K": [0.013, 0.13, 1.3, 13], "900 K": [0.012, 0.12, 1.2, 11]}, "c": {"300 K": [0.0015, 0.015, 0.15, 0.86], "600 K": [0.00095, 0.0095, 0.091, 0.62], "900 K": [0.00069, 0.0069, 0.067, 0.54]}}, "fermi_level_below_the_valence_band_top_eV": {"300 K": [-0.14, -0.08, -0.02, 0.08], "600 K": [-0.33, -0.21, -0.09, 0.06], "900 K": [-0.54, -0.36, -0.18, 0.02]}, "conductivity_mass_in_electron_masses": {"300 K": [2.8, 2.8, 2.8, 3.0], "600 K": [3.1, 3.1, 3.1, 3.2], "900 K": [3.4, 3.4, 3.5, 3.7]}, "seebeck_mass_in_electron_masses": {"300 K": [3.9, 3.9, 3.8, 3.4], "600 K": [3.3, 3.3, 3.3, 3.0], "900 K": [3.0, 3.0, 3.0, 2.8]}, "highest_power_factor_over_relaxation_time_1e10_W_per_m_K2_s": {"300 K": 10, "600 K": 20, "900 K": 26}, "doping_at_that_power_factor_per_cm3": {"300 K": 4e+20, "600 K": 8e+20, "900 K": 1e+21}, "seebeck_coefficient_at_that_power_factor_microvolt_per_K": {"300 K": 161, "600 K": 171, "900 K": 186}, "gap_of_these_bands_eV": 5.03}, "ground_state": {"method": "r²SCAN+rVV10", "program": "dft", "energy_above_hull_meV_per_atom": 0, "magnetic_order": "none"}, "notes_on_the_results": {"notes": ["The bands have a gap of 5.03 eV, against a gap of 5.03 eV without spin–orbit coupling.", "Within 0.3 eV of their top, the valence bands have maxima at Γ (one valley) and at A (one valley, 0.28 eV lower). Valleys with a barrier of under 15 meV between them count as one.", "The values without an axis are for grains of all orientations side by side. It can conduct under 5% as well along c as it does at best, so the coefficient there is of little use.", "The highest power factor is sought among the dopings of 10¹⁷ to 10²¹ per cm³ that give the coefficient the carriers' own sign, and leave the Fermi level within 0.5 eV of the gap. At 900 K it is still rising at one of those limits."]}, "run_times": {"this_property": ["r²SCAN single point, 2 runs (11 atoms): 6 s (81 k-points) and 8 s (324 k-points) on 4 vCPUs (AMD EPYC).", "r²SCAN single point with band energies, 2 runs (11 atoms, 81 k-points): 7 s (bands at 13 k-points) and 11 s (bands at 90 k-points) on 4 vCPUs (AMD EPYC).", "r²SCAN+SOC single point with band energies, 2 runs (11 atoms, 81 k-points): 6 s (bands at 58 k-points) and 7 s (bands at 56 k-points) on 16 vCPUs (AMD EPYC).", "BoltzTraP2, band interpolation and Boltzmann transport (11 atoms, 9 bands, 90 irreducible k-points): 5 s on 4 vCPUs (Intel Xeon).", "BoltzTraP2, band interpolation and search for valleys (11 atoms, 9 bands, 90 irreducible k-points): 2 s on 4 vCPUs (Intel Xeon).", "Together these used 6.1 vCPU-minutes."]}}